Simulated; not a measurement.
{"formula": "Rb2CdSiO4", "space_group": "C222_1", "property": "orbital make-up of the electronic states", "method": {"name": "r²SCAN, with Löwdin's projections of the states", "program": "our DFT code", "known_error": "In our tests on 61 crystals, our DFT code and VASP agreed within 0.05 eV on a centre and 1 point on a share nine times in ten, but another choice of orbitals often changes a share by 10 to 60% of itself, and typically moves a centre by 0.1 eV, or by 0.3 for an early metal's d and 0.7 for a metal's p."}, "notes": ["Our DFT code projects the states on free atoms' orbitals, made orthogonal by Löwdin's method, and our own script averages over energy, so counts and shares are approximate.", "A shell's centre is the mean energy of the middle 80% of its filled states, over all its element's atoms, and its marks are the means around their 10% and 90% points. Its count includes its share of the bonds, so a formally empty shell has one too.", "What a shell has below the lowest energy that is counted, as in the 2s bands of N, O and F, is left out, so its count can be short.", "In our tests against measurement (in arXiv:1505.05245 and arXiv:2007.11150), r²SCAN put the d states of Zn and Cd 1.6 to 3.2 eV too high.", "Energies are from the valence-band top, and states are counted down to −12 eV, or −17 for Rb 4p and Cd 4d. A shell may have gaps between its marks, so its centre is a mean and needn't be a level. Weight in a distant band can pull a mark far out, and the centre too.", "The shares of the highest filled and the lowest empty state are means over any states that are degenerate with them. Those within 0.3 eV can differ, since a flatter band nearby can outweigh that state.", "These states are calculated without spin–orbit coupling, which would split Rb 4p.", "The remaining notes are on the crystal's structure and ground state.", "The gap in r²SCAN is typically 20 to 30% too narrow, by our tests."], "caution": "Some of these results are doubtful; see the notes after them.", "values": {"filled_shells": {"Rb 4p": {"electrons_per_atom": 6.0, "centre_eV": -9.66, "lower_mark_eV": -10.0, "upper_mark_eV": -9.2}, "Cd 4d": {"electrons_per_atom": 9.9, "centre_eV": -6.7, "lower_mark_eV": -7.1, "upper_mark_eV": -4.9}, "Si 3p": {"electrons_per_atom": 0.9, "centre_eV": -3.4, "lower_mark_eV": -6.2, "upper_mark_eV": -1.9}, "O 2p": {"electrons_per_atom": 5.3, "centre_eV": -2.01, "lower_mark_eV": -5.1, "upper_mark_eV": -0.4}}, "shares_within_0.3_eV_of_the_valence_band_top_percent": {"O 2p": 93, "Cd 4d": 5, "the rest": 2}, "shares_within_0.3_eV_of_the_conduction_band_bottom_percent": {"O 2p": 8, "the rest": 92}, "shares_of_the_highest_filled_state_percent": {"O 2p": 92, "Cd 4d": 7, "the rest": 2}, "shares_of_the_lowest_empty_state_percent": {"O 2p": 5, "the rest": 95}}, "structure": {"cell": {"a": 10.968, "b": 11.45, "c": 16.721}, "sites": [["Rb", "4a", 0.0399, 0, 0], ["Rb", "4a", 0.4437, 0, 0], ["Rb", "8c", 0.0093, 0.2515, 0.3591], ["Rb", "8c", 0.1986, 0.2515, 0.7332], ["Rb", "8c", 0.2467, 0.4927, 0.8916], ["Cd", "8c", 0.0268, 0.2485, 0.9058], ["Cd", "8c", 0.2341, 0.0127, 0.8429], ["Si", "4b", 0, 0.5171, 0.25], ["Si", "4b", 0, 0.9932, 0.25], ["Si", "8c", 0.2475, 0.2357, 0.007], ["O", "8c", 0.0145, 0.4016, 0.8301], ["O", "8c", 0.0162, 0.0878, 0.8306], ["O", "8c", 0.1221, 0.0752, 0.2543], ["O", "8c", 0.1206, 0.4326, 0.2592], ["O", "8c", 0.1247, 0.1918, 0.5162], ["O", "8c", 0.1333, 0.3287, 0.0084], ["O", "8c", 0.2325, 0.1387, 0.0777], ["O", "8c", 0.24, 0.1734, 0.9177]], "relaxed_in": "r²SCAN", "starting_structure": "a measured one from the Crystallography Open Database"}, "ground_state": {"method": "r²SCAN", "program": "our DFT code", "energy_above_hull_meV_per_atom": 0, "magnetic_order": "none"}, "notes_on_the_results": {"notes": ["The highest energy at which Rb 4p holds most of the states is −9.11 eV, and the next band begins 1.65 eV above that.", "The rest of the states lies in shells that aren't named, such as most elements' outer s, or in no orbital, as between the atoms. At the conduction-band bottom it is so large that the named shells are a poor description. Most metals' empty p shells aren't projected on, so their neighbours' counts and shares take in part of that weight."]}, "run_times": {"this_property": ["Our DFT code, r²SCAN single point with density of states (64 atoms, 48 k-points, 196-point k-mesh for the density of states): 10 min on 16 vCPUs (AMD EPYC)."]}}